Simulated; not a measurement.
{"formula": "SrPdP6", "space_group": "C2/m", "property": "effective masses", "method": {"name": "r²SCAN without spin–orbit coupling or phonons, as the bare bands' conductivity masses, averaged over each edge's carriers at 300 K", "program": "The DFT code and BoltzTraP2 26.3.1"}, "notes": ["A carrier's mass is the harmonic mean over directions.", "The distance to the next band is the least at one k-point, among the states within 0.1 eV of the edge.", "Coordinates of k are in the reciprocal axes of the conventional cell."], "caution": "Some of these results are doubtful; see the notes after them.", "structure": {"cell": {"a": 8.29, "b": 8.057, "c": 6.165, "beta": 122.62}, "sites": [["Sr", "2a", 0, 0, 0], ["Pd", "2c", 0, 0, 0.5], ["P", "4i", 0.479, 0, 0.8045], ["P", "8j", 0.2444, 0.3031, 0.3285]], "relaxed_in": "r²SCAN", "starting_structure": "a calculated one from the Alexandria database"}, "values": {"electron_mass_mₑ": 0.23, "electron_masses_by_direction_mₑ": {"at 13° from the normal to the bc plane": 0.12, "along b": 0.35, "at 13° from c": 0.59}, "electron_density_of_states_mass_mₑ": 0.44, "effective_density_of_conduction_states_at_300_K_per_cm3": 7.2e+18, "conduction_bottom_at": "near k = (0, 0.61, 0.5)", "distance_to_the_next_conduction_band_eV": 0.62, "hole_mass_mₑ": 0.38, "hole_masses_by_direction_mₑ": {"at 5° from a": 0.21, "along b": 0.35, "at 5° from the normal to the ab plane": 6.0}, "hole_density_of_states_mass_mₑ": 0.67, "effective_density_of_valence_states_at_300_K_per_cm3": 1.4e+19, "valence_top_at": "zone-boundary point k = (0, 1, 0)", "distance_to_the_next_valence_band_eV": 0.66}, "ground_state": {"method": "r²SCAN", "program": "dft", "energy_above_hull_meV_per_atom": 120, "magnetic_order": "none"}, "notes_on_the_results": {"notes": ["The gap of these bands, 0.26 eV, is well under HSE06's with spin–orbit coupling, 0.53, so a light band's mass is probably too light.", "The remaining notes are on the crystal's structure and ground state.", "In r²SCAN, a gap as narrow as this crystal's is often half the real one, or less."], "on_the_method": {"known_error": "These bands' gap is far from HSE06's, which our tests don't cover, and a light band's mass can then be off by a factor of two or more."}}, "run_times": {"this_property": ["r²SCAN single point with band energies (8 atoms, 144 k-points, bands at 88 k-points): 14 s on 4 vCPUs (AMD EPYC).", "r²SCAN single point with band energies, 4 runs (8 atoms, 144 k-points): from 8 s (bands at 320 k-points) to 11 s (bands at 250 k-points) on 16 vCPUs (AMD EPYC), summing to 40 s.", "BoltzTraP2, band interpolation and Boltzmann transport (8 atoms, 2 bands, 585 irreducible k-points): 4 s on 4 vCPUs (AMD EPYC).", "Together these used 12 vCPU-minutes."]}}